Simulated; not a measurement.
{"formula": "CaIrSn5", "space_group": "P4/mmm", "property": "electric field gradients and quadrupole couplings", "method": {"name": "r²SCAN", "program": "dft", "known_error": "These runs use's own PAW data, which differ from the ground state's."}, "notes": ["The gradients are for atoms at rest. Vzz is the tensor's principal value of largest size. A coupling is the size of eQVzz/h, for the isotope's tabulated quadrupole moment Q (Stone, IAEA, INDC(NDS)-0833, 2021). A site's number counts its element's sites in the structure's order.", "Spin–orbit coupling is left out, which can move the gradients at and beside Ir and Sn. In our tests it moved some heavy elements' by next to nothing, and Bi's in Bi₂Se₃ by over half.", "The remaining notes are on the crystal's structure and ground state.", "r²SCAN puts grey tin, the reference for Sn, about 0.1 eV per atom too far below white tin, the metal (against the real difference in Mehl et al., arXiv:2010.07168). So a metal's formation energy can be about 0.1 eV too high for each Sn atom, as our fit to measured intermetallics also finds, with a wide scatter. That changes its energy above the hull only where elemental Sn is a competing phase."], "caution": "Some of these results are doubtful; see the notes after them.", "structure": {"cell": {"a": 4.669, "c": 7.821}, "sites": [["Ca", "1a", 0, 0, 0], ["Ir", "1b", 0, 0, 0.5], ["Sn", "1c", 0.5, 0.5, 0], ["Sn", "4i", 0, 0.5, 0.3045]], "relaxed_in": "r²SCAN", "starting_structure": "a calculated one from the Alexandria database"}, "values": {"sites": {"Ca": {"Vzz_1e21_V_per_m2": 1.33, "asymmetry": 0.0, "isotope": "43Ca", "quadrupole_coupling_size_MHz": 1.31, "highest_NQR_line_MHz": 0.281}, "Ir": {"Vzz_1e21_V_per_m2": 8.43, "asymmetry": 0.0, "Vzz_axis": "along c", "isotope": "191Ir", "quadrupole_coupling_size_MHz": 166, "highest_NQR_line_MHz": 83.2}, "Sn1": {"Vzz_1e21_V_per_m2": 15.0, "asymmetry": 0.0}, "Sn2": {"Vzz_1e21_V_per_m2": 18.0, "asymmetry": 0.14}}}, "ground_state": {"method": "r²SCAN", "program": "dft", "energy_above_hull_meV_per_atom": 107, "magnetic_order": "none"}, "notes_on_the_results": {"notes": ["By Löwdin's projections in the DFT code, Ir's d orbitals hold 8.22 electrons, and dxy + dx²−y² − (dxz + dyz)/2 − dz² is −0.03, with z along the axis of Vzz. These counts move charge from anions to cations, so they compare only between sites with like neighbours, and to about 0.03 electron. A positive imbalance makes Vzz more positive, but uneven p orbitals, which aren't counted, often outweigh it.", "The gradient at Ir is less sure than the known error says.", "At Ca, Sn1 and Sn2, a coarser mesh of k-points may change the gradient by up to a quarter, or by 0.04 × 10²¹ V/m² where it is small."]}, "run_times": {"this_property": ["r²SCAN single point with electric field gradients (7 atoms, 2,268 k-points): 2.4 min on 4 vCPUs (Intel Xeon).", "r²SCAN single point with electric field gradients on a coarser k-mesh as a check (7 atoms, 1,152 k-points): 68 s on 4 vCPUs (Intel Xeon).", "r²SCAN single point (7 atoms, 512 k-points): 19 s on 4 vCPUs (Intel Xeon).", "Together these used 15 vCPU-minutes."]}}